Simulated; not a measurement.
{"formula": "KLaS2", "space_group": "R-3m", "property": "point defect", "of": {"defect": "S vacancy"}, "method": {"name": "r²SCAN+rVV10 supercell at one k-point, searched from several starting structures in PBEsol, corrected for its size, and set against HSE06's band edges", "program": "VASP 6.6.1, with our DFT code for the band edges and the permittivity, and pydefect 0.10.1 for the correction", "known_error": "Seven anion vacancies' levels were 0.6 eV from measured ones on average; formation energies were 0.5 eV off for Schottky and Frenkel pairs, nearly all in halides, and a like calculation of neutral oxygen vacancies was 0.8 eV off."}, "notes": ["Charges from +2 to 0 were calculated, in a supercell of 48 atoms whose images lie 11.5 Å apart. There, at one mean-value k-point, away from Γ, VASP relaxed six defect structures with PBEsol, and then, with r²SCAN+rVV10, the best at each charge that the defect held. A relaxation stops, often at its first step in the second functional, once it is predicted to gain under 4 meV more in the first or 8 meV in the second, and that gain is counted. One that runs out of steps may have up to 50 meV left. The size correction (after Kumagai and Oba) uses a static permittivity of 7.2 to 13.9 by axis.", "The remaining notes are on the crystal's structure and ground state.", "The gap in r²SCAN+rVV10 is typically 20 to 30% too narrow, by our tests."], "caution": "Some of these results are doubtful; see the notes after them.", "values": {"host_band_gap_eV": 3.49, "stable_charges": [2, 1, 0], "further_charges_may_be_stable": true, "transition_levels": [{"charges": "+2/+1", "above_valence_band_eV": 2.02, "below_conduction_band_eV": 1.46}, {"charges": "+1/0", "above_valence_band_eV": 3.23, "below_conduction_band_eV": 0.25}], "formation_energy_with_fermi_level_at_valence_band_top_eV": {"+2": -3.8, "+1": -1.77, "0": 1.46}, "formation_energy_with_fermi_level_in_mid_gap_eV": -0.31, "growth_for_these_energies": {"favours_the_defect": "most", "chemical_potentials_from_elements_at_0_K_eV": {"S": -3.89}, "in_equilibrium_with": ["elemental K", "solid LaS from the Materials Project"]}, "opposite_growth": {"chemical_potentials_from_elements_at_0_K_eV": {"S": -0.11}, "in_equilibrium_with": ["solid K₂S₃ from the Materials Project", "solid LaS₂ from the Materials Project"], "adds_to_formation_energy_eV": 3.78}, "unpaired_electrons": {"+2": 0, "+1": 1, "0": 0}, "capture_of_a_carrier": {"charge_before": 1, "captures": "hole", "zero_phonon_line_eV": 2.02, "relaxation_energy_eV": 0.67, "mean_phonon_energy_meV": 23, "huang_rhys_factor": 29.4, "classical_barrier_to_nonradiative_capture_eV": 0.69, "emission_peak_if_radiative_eV": 1.36, "emission_width_at_300_K_eV": 0.45}}, "structure": {"cell": {"a": 4.273, "c": 21.747}, "sites": [["K", "3a", 0, 0, 0], ["La", "3b", 0, 0, 0.5], ["S", "6c", 0, 0, 0.2374]], "relaxed_in": "r²SCAN+rVV10", "starting_structure": "a measured one from the Crystallography Open Database"}, "ground_state": {"method": "r²SCAN+rVV10", "program": "our DFT code", "energy_above_hull_meV_per_atom": 0, "magnetic_order": "none"}, "notes_on_the_results": {"notes": ["Aligned by the mean electrostatic potential, HSE06's valence-band top lies 0.34 eV below r²SCAN+rVV10's, and its conduction-band bottom 0.20 eV above r²SCAN+rVV10's, whose gap is 2.95 eV with the supercell's settings. Unless it is said below, a deep level stays put while those edges move, so its depth changes by that edge's shift.", "At a charge of +2, its 3 nearest La (at first 2.91 Å away) move about 0.25 Å outwards, and its 3 nearest K (at first 3.23 Å away) move about 0.15 Å outwards. At a charge of +1, with one unpaired electron and 60% of the atoms' spin on three La, its 3 nearest La (at first 2.91 Å away) move about 0.1 Å outwards, and its 3 nearest K (at first 3.23 Å away) move about 0.05 Å outwards. At a charge of 0, its 3 nearest La (at first 2.91 Å away) move by under 0.05 Å on average, and its 3 nearest K (at first 3.23 Å away) move about 0.05 Å inwards.", "At a charge of +1 the defect can capture a hole from the valence-band top, which frees 2.02 eV. The atoms then move, by 4.0 amu^½ Å in mass-weighted distance, and give 0.67 eV to phonons, so the emission peaks at 1.36 eV. Of that relaxation, 0.25 eV is the correction for the cell's size, mostly for the ions' polarisation beyond it. The motion and its forces are only those within the cell. By the forces that set off that motion, the phonons' mean energy is 23 meV, and so the Huang–Rhys factor is 29. That makes the band 0.29 eV wide at half its height in the cold, and 0.45 eV at 300 K. The two states' parabolas cross 0.69 eV up, which is the classical barrier to capture without light. Any error in HSE06's gap passes into these energies. Stiff modes rule the phonons' mean energy, so the Huang–Rhys factor is a lower bound. The hole is taken from its band's edge, though by this method it first traps itself in this crystal, by 0.17 eV, which would lower the zero-phonon line by as much. In our tests in GaN, this method's emission peaks were 0.15 to 0.9 eV too low.", "Much of the conduction-band bottom lies on La, whose 4f levels r²SCAN+rVV10 misplaces, so the defect's levels are less sure than usual. No run was made at a negative charge, since the search stops where PBEsol shows no level of the defect's own for more electrons, so such a state isn't ruled out.", "With the Fermi level less than 1.90 eV above the valence-band top its energy is below zero, so it would form until it had pushed the Fermi level back.", "HSE06 often makes so wide a gap too narrow, by a few tenths of an eV or, in the widest, by over 2 eV, so levels may lie further from one edge or both than is given, and one just inside the true gap may be missed. The edges' error also passes into the formation energies of charged states, and of those with a shallow or localised carrier."]}, "run_times": {"this_property": ["Our DFT code, r²SCAN single point, 2 runs (4 atoms): 4 s (108 k-points) and 5 s (392 k-points) on 4 vCPUs (AMD EPYC).", "Our DFT code, r²SCAN single point with band energies, 2 runs (4 atoms, 108 k-points): 5 s (bands at 68 k-points) and 6 s (bands at 8 k-points) on 4 vCPUs (AMD EPYC).", "Our DFT code, HSE06 single point with band energies (4 atoms, 108 k-points, bands at 1 k-point): 20 s on 16 vCPUs (Intel Xeon).", "Our DFT code, r²SCAN single point with band energies (4 atoms, 196 k-points, bands at 4 k-points): 5 s on 4 vCPUs (Intel Xeon).", "Our DFT code, r²SCAN DFPT Γ-point phonons, permittivity and Born charges with their ground state (4 atoms, 108 k-points, further k-points of its own for the field's response): 33 s on 4 vCPUs (Intel Xeon).", "pydefect, finite-size charge corrections, 8 runs: 2 to 3 s each on 4 vCPUs, summing to 17 s.", "Its runs, timed or not, include those on the perfect crystal, and any on an element, but not those behind its hull of competing phases."]}}